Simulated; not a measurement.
{"material": "GaS on PbBi₂Te₄", "family": "stacked monolayers of unlike semiconductors", "design": {"first": "PbBi2Te4", "second": "GaS"}, "what": "The band offsets of one monolayer on another. The barrier for an electron is the second sheet's conduction edge less the first's, and for a hole the first's valence edge less the second's. Where a sheet's two faces are of different elements, the one named last faces the other sheet. A polar sheet's free structure may be given either way up. No sheet's stability was tested. Structures are Cartesian, in Å.", "method": "The programs are VASP 6.6.1 (our patched build r9) and our DFT code, both without spin polarisation. Each free sheet is relaxed in r²SCAN+rVV10 in VASP, within its structure type, after a rough relaxation in PBEsol. Its band edges against the vacuum are from HSE06 in VASP, plus a shift by spin–orbit coupling. Its r²SCAN edges, which are given for comparison, are also VASP's, without the coupling. For PbBi₂Te₄, the spin–orbit shift is the difference between HSE06's bands with and without the coupling, in our DFT code. That sheet's bands are then interpolated onto a finer k-mesh, with the help of r²SCAN's bands with the coupling, also from our DFT code. For GaS, the spin–orbit shift is from r²SCAN in VASP. A slightly strained common cell gives the spacing, the binding and the dipole that joining makes, which is added to the offsets. The stack is relaxed in r²SCAN+rVV10 in VASP, with no dipole correction, and then in our DFT code, with a dipole correction, to forces of 0.03 eV/Å. Its binding and dipole are from single points in r²SCAN+rVV10 in our DFT code, with a dipole correction and without spin–orbit coupling. The common cell stands for a twisted or incommensurate stack, on which the spacing and binding depend. The sheets' mixing of states and screening of each other are left out, as are excitons, and an alloy is one ordered cell. The check against measurements used only VASP, with spin–orbit shifts from r²SCAN, so the steps in our DFT code are untested against measurement.", "check_against_measurements": {"summary": "No barrier for electrons was scored against a measurement in this family. Five between dichalcogenides of Mo, W or Pt were missed by 0.07 eV on average (Baranowski 2017, Li 2021, Catanzaro 2023, Zhao 2024, Zhang 2025). The one that was found for another sheet, from MoS₂ into BN, is converted from two measurements for holes that disagree (Xing 2020, Huberich 2026), and the calculation is 1.3 eV under their mean. The barrier for holes failed its check, mostly through doubtful measurements that it missed by up to 2.8 eV, as from WSe₂ into SnS₂ (Zribi 2019). It was 0.4 to 0.5 eV too small into BN from three dichalcogenides (Ulstrup 2019, Sushko 2020, Magorrian 2022), and 0.4 too large from MoSe₂ into PbI₂ (Xiao 2020). From WS₂ into GaS it is 0.97 eV, against 0.58 for stoichiometric GaS and 0.92 for a sulphur-poor film (Lu 2021). The least change below is a guess from those misses. No binding energy was checked.", "properties": {"barrier for electrons": {"bar": "unchecked", "least_change_taken_as_resolved": "0.6 eV"}}, "failed": {"barrier for holes": "an error in a change of 1.12 eV, against a bar of 0.35 and 1.07 for predicting no change, mostly through three doubtful measurements among nine"}}, "first": {"name": "PbBi2Te4", "formula": "PbBi2Te4", "structure_type": "seven planes, like GeBi₂Te₄", "edges_against_the_facing_vacuum_eV": {"r2SCAN": {"valence": -5.625, "conduction": -4.274}, "HSE06": {"valence": -5.757, "conduction": -4.276}, "HSE06_with_spin_orbit_shift": {"valence": -5.534, "conduction": -5.085}}, "edges_in_this_cell's_zone": ["0.12 Å⁻¹ from Γ", "Γ"], "gap_eV": 0.449, "least_direct_gap_eV": 0.602, "vacuum_rise_from_far_to_facing_side_eV": 0.0, "before_relaxing": {"symbols": ["Bi", "Te", "Te", "Pb", "Te", "Bi", "Te"], "cell": [[4.467684, -0.0, 0.0], [-2.233842, 3.869128, 0.0], [0.0, 0.0, 25.323528]], "positions": [[0.0, -0.0, 16.65275], [0.0, 2.579418, 14.619537], [2.233842, 1.289709, 18.323528], [2.233842, 1.289709, 12.661764], [0.0, 0.0, 10.703991], [0.0, 2.579418, 8.670778], [2.233842, 1.289709, 7.0]]}, "relaxed": {"symbols": ["Bi", "Te", "Te", "Pb", "Te", "Bi", "Te"], "cell": [[4.429005, 0.0, 0.0], [-2.214503, 3.835631, 0.0], [0.0, 0.0, 25.330709]], "positions": [[2.214503, 3.835631, 16.651741], [0.0, 2.557087, 14.618971], [2.214503, 1.278544, 18.330709], [2.214503, 1.278544, 12.665354], [4.429005, 0.0, 10.711737], [0.0, 2.557087, 8.678968], [2.214503, 1.278544, 7.0]]}}, "second": {"name": "GaS", "formula": "GaS", "structure_type": "like GaSe, with pairs of bonded cations", "edges_against_the_facing_vacuum_eV": {"r2SCAN": {"valence": -6.477, "conduction": -3.628}, "HSE06": {"valence": -6.811, "conduction": -3.51}, "HSE06_with_spin_orbit_shift": {"valence": -6.807, "conduction": -3.509}}, "edges_in_this_cell's_zone": ["0.34 Å⁻¹ from Γ", "M"], "gap_eV": 3.297, "least_direct_gap_eV": 3.82, "vacuum_rise_from_far_to_facing_side_eV": 0.0, "before_relaxing": {"symbols": ["S", "Ga", "Ga", "S"], "cell": [[3.4958, 0.0, 0.0], [-1.7479, 3.027452, 0.0], [0.0, 0.0, 18.517846]], "positions": [[0.0, 2.018301, 7.0], [0.0, 0.0, 8.038923], [0.0, 0.0, 10.478923], [0.0, 2.018301, 11.517846]]}, "relaxed": {"symbols": ["S", "Ga", "Ga", "S"], "cell": [[3.574396, 0.0, 0.0], [-1.787198, 3.095518, 0.0], [0.0, 0.0, 18.595889]], "positions": [[-0.0, 2.063679, 7.0], [-0.0, 0.0, 8.078039], [-0.0, 0.0, 10.51785], [-0.0, 2.063679, 11.595889]]}}, "alignment": "type I, with both carriers lowest in PbBi₂Te₄", "barriers_from_first_into_second_eV": {"electron": 1.543, "hole": 1.305}, "stack": {"principal_strains": [[-0.0149, -0.0149], [0.0156, 0.0156]], "spacing_A": 3.553, "rigid_binding_meV_per_A2": 12.26, "rise_of_second_sheet_by_the_dipole_eV": -0.033, "before_relaxing": {"symbols": ["Bi", "Te", "Te", "Pb", "Te", "Bi", "Te", "Bi", "Te", "Te", "Pb", "Te", "Bi", "Te", "Bi", "Te", "Te", "Pb", "Te", "Bi", "Te", "Bi", "Te", "Te", "Pb", "Te", "Bi", "Te", "Bi", "Te", "Te", "Pb", "Te", "Bi", "Te", "Bi", "Te", "Te", "Pb", "Te", "Bi", "Te", "Bi", "Te", "Te", "Pb", "Te", "Bi", "Te", "Bi", "Te", "Te", "Pb", "Te", "Bi", "Te", "Bi", "Te", "Te", "Pb", "Te", "Bi", "Te", "S", "Ga", "Ga", "S", "S", "Ga", "Ga", "S", "S", "Ga", "Ga", "S", "S", "Ga", "Ga", "S", "S", "Ga", "Ga", "S", "S", "Ga", "Ga", "S", "S", "Ga", "Ga", "S", "S", "Ga", "Ga", "S", "S", "Ga", "Ga", "S", "S", "Ga", "Ga", "S", "S", "Ga", "Ga", "S", "S", "Ga", "Ga", "S", "S", "Ga", "Ga", "S"], "cell": [[13.088865, 0.0, 0.0], [-6.544433, 11.33529, 0.0], [0.0, 0.0, 33.418598]], "positions": [[2.181478, 3.77843, 16.651741], [0.0, 2.518953, 14.618971], [2.181478, 1.259477, 18.330709], [2.181478, 1.259477, 12.665354], [4.362955, 0.0, 10.711737], [0.0, 2.518953, 8.678968], [2.181478, 1.259477, 7.0], [1e-06, 7.55686, 16.651741], [-2.181477, 6.297383, 14.618971], [1e-06, 5.037907, 18.330709], [1e-06, 5.037907, 12.665354], [2.181477, 3.77843, 10.711737], [-2.181477, 6.297383, 8.678968], [1e-06, 5.037907, 7.0], [4.362956, -0.0, 16.651741], [-4.362955, 10.075813, 14.618971], [-2.181477, 8.816337, 18.330709], [-2.181477, 8.816337, 12.665354], [-0.0, 7.55686, 10.711737], [-4.362955, 10.075813, 8.678968], [-2.181477, 8.816337, 7.0], [6.544433, 3.77843, 16.651741], [4.362955, 2.518953, 14.618971], [6.544433, 1.259477, 18.330709], [6.544433, 1.259477, 12.665354], [8.72591, 0.0, 10.711737], [4.362955, 2.518953, 8.678968], [6.544433, 1.259477, 7.0], [4.362956, 7.55686, 16.651741], [2.181478, 6.297383, 14.618971], [4.362955, 5.037907, 18.330709], [4.362955, 5.037907, 12.665354], [6.544432, 3.77843, 10.711737], [2.181478, 6.297383, 8.678968], [4.362955, 5.037907, 7.0], [8.725911, -0.0, 16.651741], [0.0, 10.075813, 14.618971], [2.181478, 8.816337, 18.330709], [2.181478, 8.816337, 12.665354], [4.362955, 7.55686, 10.711737], [0.0, 10.075813, 8.678968], [2.181478, 8.816337, 7.0], [-2.181477, 3.77843, 16.651741], [8.72591, 2.518953, 14.618971], [10.907388, 1.259477, 18.330709], [10.907388, 1.259477, 12.665354], [0.0, 0.0, 10.711737], [8.72591, 2.518953, 8.678968], [10.907388, 1.259477, 7.0], [-4.362954, 7.55686, 16.651741], [6.544433, 6.297383, 14.618971], [8.72591, 5.037907, 18.330709], [8.72591, 5.037907, 12.665354], [-2.181478, 3.77843, 10.711737], [6.544433, 6.297383, 8.678968], [8.72591, 5.037907, 7.0], [1e-06, -0.0, 16.651741], [4.362955, 10.075813, 14.618971], [6.544433, 8.816337, 18.330709], [6.544433, 8.816337, 12.665354], [-4.362955, 7.55686, 10.711737], [4.362955, 10.075813, 8.678968], [6.544433, 8.816337, 7.0], [9.371522, 1.332594, 26.418598], [10.881775, 2.785836, 25.340559], [10.881775, 2.785836, 22.900748], [9.371522, 1.332594, 21.822709], [6.854432, 3.94843, 26.418598], [8.364686, 5.401672, 25.340559], [8.364686, 5.401672, 22.900748], [6.854432, 3.94843, 21.822709], [5.847596, 0.460648, 26.418598], [7.35785, 1.913891, 25.340559], [7.35785, 1.913891, 22.900748], [5.847596, 0.460648, 21.822709], [4.337343, 6.564266, 26.418598], [5.847596, 8.017508, 25.340559], [5.847596, 8.017508, 22.900748], [4.337343, 6.564266, 21.822709], [3.330507, 3.076484, 26.418598], [4.840761, 4.529727, 25.340559], [4.840761, 4.529727, 22.900748], [3.330507, 3.076484, 21.822709], [-4.220761, 10.923993, 26.418598], [3.833925, 1.041945, 25.340559], [3.833925, 1.041945, 22.900748], [-4.220761, 10.923993, 21.822709], [1.820253, 9.180102, 26.418598], [3.330507, 10.633344, 25.340559], [3.330507, 10.633344, 22.900748], [1.820253, 9.180102, 21.822709], [0.813417, 5.69232, 26.418598], [2.323671, 7.145563, 25.340559], [2.323671, 7.145563, 22.900748], [0.813417, 5.69232, 21.822709], [-0.193418, 2.204539, 26.418598], [1.316836, 3.657781, 25.340559], [1.316836, 3.657781, 22.900748], [-0.193418, 2.204539, 21.822709], [5.344178, 10.052047, 26.418598], [0.31, 0.17, 25.340559], [0.31, 0.17, 22.900748], [5.344178, 10.052047, 21.822709], [-1.703672, 8.308157, 26.418598], [-0.193418, 9.761399, 25.340559], [-0.193418, 9.761399, 22.900748], [-1.703672, 8.308157, 21.822709], [10.378357, 4.820375, 26.418598], [-1.200254, 6.273618, 25.340559], [-1.200254, 6.273618, 22.900748], [10.378357, 4.820375, 21.822709], [7.861268, 7.436211, 26.418598], [-3.717343, 8.889454, 25.340559], [-3.717343, 8.889454, 22.900748], [7.861268, 7.436211, 21.822709]]}, "relaxed": {"symbols": ["Bi", "Te", "Te", "Pb", "Te", "Bi", "Te", "Bi", "Te", "Te", "Pb", "Te", "Bi", "Te", "Bi", "Te", "Te", "Pb", "Te", "Bi", "Te", "Bi", "Te", "Te", "Pb", "Te", "Bi", "Te", "Bi", "Te", "Te", "Pb", "Te", "Bi", "Te", "Bi", "Te", "Te", "Pb", "Te", "Bi", "Te", "Bi", "Te", "Te", "Pb", "Te", "Bi", "Te", "Bi", "Te", "Te", "Pb", "Te", "Bi", "Te", "Bi", "Te", "Te", "Pb", "Te", "Bi", "Te", "S", "Ga", "Ga", "S", "S", "Ga", "Ga", "S", "S", "Ga", "Ga", "S", "S", "Ga", "Ga", "S", "S", "Ga", "Ga", "S", "S", "Ga", "Ga", "S", "S", "Ga", "Ga", "S", "S", "Ga", "Ga", "S", "S", "Ga", "Ga", "S", "S", "Ga", "Ga", "S", "S", "Ga", "Ga", "S", "S", "Ga", "Ga", "S", "S", "Ga", "Ga", "S"], "cell": [[13.088865, 0.0, 0.0], [-6.544433, 11.33529, 0.0], [0.0, 0.0, 33.57025]], "positions": [[2.179495, 3.775284, 16.776454], [-0.004511, 2.518342, 14.717423], [2.18269, 1.271363, 18.494215], [2.179291, 1.264299, 12.731796], [-2.185175, 11.336159, 10.751327], [0.000285, 2.519973, 8.689173], [2.181624, 1.260322, 6.980149], [-0.005689, 7.555906, 16.756671], [-2.184475, 6.292897, 14.70988], [-0.020136, 5.032681, 18.474493], [-0.001421, 5.036538, 12.731797], [2.181112, 3.780939, 10.749204], [-2.180331, 6.29803, 8.689673], [0.001735, 5.039971, 6.981831], [-2.181468, 11.34971, 16.767402], [-4.357622, 10.083173, 14.713802], [-2.192138, 8.83503, 18.460161], [-2.182195, 8.818466, 12.731585], [0.001791, 7.558012, 10.754739], [-4.363012, 10.078126, 8.688993], [-2.181153, 8.81697, 6.982799], [6.548057, 3.784582, 16.765436], [4.356782, 2.531313, 14.706685], [6.561792, 1.277611, 18.471178], [6.540938, 1.263725, 12.7291], [2.17965, 11.338296, 10.752062], [4.36125, 2.52064, 8.689198], [6.543646, 1.260753, 6.982548], [4.368733, 7.548604, 16.764041], [2.18034, 6.30094, 14.712422], [4.365878, 5.028566, 18.482568], [4.36287, 5.042741, 12.727079], [6.542388, 3.780035, 10.749213], [2.181644, 6.299797, 8.689954], [4.363361, 5.039856, 6.982231], [8.736595, 0.005548, 16.764666], [-0.000608, 10.080815, 14.716893], [2.19109, 8.803681, 18.454458], [2.184076, 8.819339, 12.732056], [4.364638, 7.563381, 10.750764], [-0.000536, 10.07768, 8.690726], [2.180841, 8.819139, 6.983046], [-2.18736, 3.779855, 16.773664], [8.721679, 2.515038, 14.703947], [10.915578, 1.257986, 18.489629], [10.908211, 1.259318, 12.731253], [13.089423, 0.00329, 10.747312], [8.725951, 2.519651, 8.689147], [10.906989, 1.262251, 6.980557], [8.716938, 7.562117, 16.766803], [6.550033, 6.300396, 14.696134], [8.71543, 5.045755, 18.484656], [8.7257, 5.036602, 12.725974], [-2.179338, 3.777125, 10.749157], [6.544982, 6.299866, 8.68875], [8.726387, 5.039619, 6.982284], [13.091303, 0.00269, 16.784532], [4.372235, 10.075572, 14.714334], [6.546236, 8.811776, 18.48747], [6.549069, 8.82008, 12.728796], [-4.36051, 7.557503, 10.750089], [4.363605, 10.07885, 8.689237], [6.543612, 8.818143, 6.981174], [9.368197, 1.338199, 26.565914], [10.881384, 2.780682, 25.505039], [10.884531, 2.780007, 23.061867], [9.356664, 1.330074, 22.026765], [6.851339, 3.950898, 26.555496], [8.365355, 5.39481, 25.500494], [8.367803, 5.392061, 23.056128], [6.850646, 3.941327, 22.002318], [5.838931, 0.470215, 26.579176], [7.351462, 1.913185, 25.516147], [7.345229, 1.913161, 23.075704], [5.836769, 0.437822, 22.052199], [4.351014, 6.561096, 26.565029], [5.852559, 8.01821, 25.50695], [5.853417, 8.024082, 23.064268], [4.332741, 6.579077, 22.024577], [3.332427, 3.079208, 26.558654], [4.840981, 4.530348, 25.500806], [4.840263, 4.531814, 23.056641], [3.331969, 3.07128, 22.00914], [-4.226318, 10.921711, 26.562923], [3.827726, 1.040776, 25.51581], [3.82093, 1.036584, 23.075125], [-4.219187, 10.905329, 22.01849], [1.82742, 9.180924, 26.589362], [3.33225, 10.635742, 25.530152], [3.330847, 10.643585, 23.093709], [1.807778, 9.187441, 22.082047], [0.81909, 5.681448, 26.577224], [2.329108, 7.144744, 25.539759], [2.33384, 7.151288, 23.107214], [0.828906, 5.704495, 22.053346], [-0.19398, 2.199769, 26.555118], [1.318477, 3.653486, 25.509965], [1.322519, 3.652129, 23.068357], [-0.189012, 2.20629, 22.003373], [5.352453, 10.050856, 26.562909], [0.310523, 0.168082, 25.501452], [0.309093, 0.169431, 23.057336], [5.330543, 10.058489, 22.01684], [-1.711818, 8.29734, 26.587568], [-0.19739, 9.759303, 25.559812], [-0.201235, 9.757948, 23.130556], [-1.68943, 8.294563, 22.073482], [-2.718057, 4.807776, 26.564777], [-1.198643, 6.26342, 25.537798], [-1.191114, 6.258071, 23.103304], [-2.693899, 4.819475, 22.019411], [7.860161, 7.425046, 26.559297], [-3.718649, 8.883073, 25.522781], [-3.719143, 8.878036, 23.084192], [7.868044, 7.430886, 22.011831]]}}, "run_times": ["HSE06 bands of a free sheet in our DFT code, on 12×12 k-points (7 atoms): 84 s on 16 vCPUs (Intel Xeon).", "HSE06 bands of a free sheet with spin–orbit coupling in our DFT code, on 12×12 k-points (7 atoms): 1,118 s on 16 vCPUs (Intel Xeon).", "r²SCAN bands of a free sheet with spin–orbit coupling in our DFT code, on 24×24 k-points (7 atoms): 52 s on 16 vCPUs (Intel Xeon).", "relaxation in r²SCAN+rVV10, in our DFT code (115 atoms): 131 s on 16 vCPUs (Intel Xeon).", "single point in r²SCAN+rVV10, in our DFT code, 3 runs (52 to 115 atoms): 28 to 69 s each on 16 vCPUs (AMD EPYC)."]}